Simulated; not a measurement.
{"formula": "Ba7Ca5", "space_group": "Cmmm", "property": "Bader charges", "method": {"name": "r²SCAN, with Bader's analysis of the density", "program": "our DFT code", "known_error": "In our tests on over 100 crystals, our DFT code's and VASP's mean charges of an element differed by 0.01 e in the median, and by about 0.3 e at most, in perchlorates, where our DFT code's match a calculation with all the electrons."}, "notes": ["Sites are numbered by element in the order of the structure's list, and are given only where an element's atoms differ by 0.05 e or more.", "A Bader charge is not an oxidation state: in a salt it's usually smaller, and in an alloy it also counts how the atoms share the space.", "Our own script averages the atoms' charges, and gives any maximum of the density on a bond between two like atoms of a non-metal or metalloid to those atoms.", "Electrons between the atoms, as in an electride, count as an atom's unless the density has a maximum there."], "caution": "The crystal's structure or ground state is in some doubt; see the notes after the results.", "values": {"mean_charges_e": {"Ba": 0.34, "Ca": -0.48}, "charges_of_unlike_sites_e": {"Ba1": 0.01, "Ba2": 0.37, "Ba3": 0.42, "Ca1": -0.79, "Ca2": -0.23, "Ca3": -0.58}, "mean_basin_volumes_Å3": {"Ba": 53.0, "Ca": 59.1}}, "structure": {"cell": {"a": 9.372, "b": 28.569, "c": 4.979}, "sites": [["Ba", "2a", 0, 0, 0], ["Ba", "4i", 0, 0.1737, 0], ["Ba", "8q", 0.2341, 0.4114, 0.5], ["Ca", "2b", 0.5, 0, 0], ["Ca", "4f", 0.25, 0.25, 0.5], ["Ca", "4i", 0, 0.321, 0]], "relaxed_in": "r²SCAN", "starting_structure": "a calculated one from the Alexandria database"}, "ground_state": {"method": "r²SCAN", "program": "our DFT code", "energy_above_hull_meV_per_atom": 39, "magnetic_order": "none", "kind_of_order_is_decided_in_this_method": false}, "notes_on_the_results": {"notes": ["The remaining notes are on the crystal's structure and ground state.", "A rougher run with a net moment of 2 μB held in the primitive cell lay 17.6 meV per atom lower, so a state with moments probably lies lower."]}, "run_times": {"this_property": ["Our DFT code, r²SCAN single point with Bader charges (12 atoms, 128 k-points): 17 s on 16 vCPUs (AMD EPYC)."]}}